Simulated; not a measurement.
{"formula": "AgIn5Sn", "space_group": "C2/c", "property": "Bader charges", "method": {"name": "r²SCAN, with Bader's analysis of the density", "program": "our DFT code", "known_error": "In our tests on over 100 crystals, our DFT code's and VASP's mean charges of an element differed by 0.01 e in the median, and by about 0.3 e at most, in perchlorates, where our DFT code's match a calculation with all the electrons."}, "notes": ["Sites are numbered by element in the order of the structure's list, and are given only where an element's atoms differ by 0.05 e or more.", "A Bader charge is not an oxidation state: in a salt it's usually smaller, and in an alloy it also counts how the atoms share the space.", "Our own script averages the atoms' charges, and gives any maximum of the density on a bond between two like atoms of a non-metal or metalloid to those atoms.", "Electrons between the atoms, as in an electride, count as an atom's unless the density has a maximum there.", "The values leave out spin–orbit coupling.", "The remaining notes are on the crystal's structure and ground state.", "r²SCAN puts grey tin, the reference for Sn, about 0.1 eV per atom too far below white tin, the metal (against the real difference in Mehl et al., arXiv:2010.07168). So a metal's formation energy can be about 0.1 eV too high for each Sn atom, as our fit to measured intermetallics also finds, with a wide scatter. That changes its energy above the hull only where elemental Sn is a competing phase."], "values": {"mean_charges_e": {"Ag": -0.3, "In": 0.08, "Sn": -0.11}, "charges_of_unlike_sites_e": {"In1": 0.14, "In2": 0.05, "In3": 0.08}, "mean_basin_volumes_Å3": {"Ag": 21.0, "In": 25.9, "Sn": 28.1}}, "structure": {"cell": {"a": 11.327, "b": 10.484, "c": 6.074, "beta": 97.31}, "sites": [["Ag", "4a", 0, 0, 0], ["In", "4e", 0, 0.2378, 0.25], ["In", "8f", 0.1439, 0.2042, 0.836], ["In", "8f", 0.2523, 0.0795, 0.444], ["Sn", "4e", 0, 0.5286, 0.25]], "relaxed_in": "r²SCAN", "starting_structure": "a calculated one from the Alexandria database"}, "ground_state": {"method": "r²SCAN", "program": "our DFT code", "energy_above_hull_meV_per_atom": 84, "magnetic_order": "none"}, "run_times": {"this_property": ["Our DFT code, r²SCAN single point with Bader charges (14 atoms, 256 k-points): 24 s on 16 vCPUs (AMD EPYC)."]}}